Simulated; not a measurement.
{"formula": "Ni8Al2Sn", "space_group": "C2/m", "property": "optical response and colour of a metal", "method": {"name": "r²SCAN", "program": "dft", "known_error": "In our tests on 21 metals, its reflectance near 633 nm missed the measured one by 4 percentage points in the median, but by 19 to 28 in copper, TiN and AuAl₂, and in an earlier test by 38 in VN."}, "notes": ["The spectrum is that of independent particles, without local fields or spin–orbit coupling. The free electrons' damping isn't calculated, but taken as 0.1 eV. The transitions between bands are smeared by 0.1 eV, and their lifetimes, which would smooth peaks and dips, are left out.", "A reflectance is a flat surface's at normal incidence, and the colour is that of its mirror reflection in daylight. They and ε are means over polarisations. The film is free-standing and has that mean ε, and the sunlight is AM1.5G. The sphere is far smaller than the wavelength, and a value for a range is a mean over photon energy.", "The lowest plasmon is taken as the first energy at which ε₁ rises through zero with an ε₂ under 2, or under 5 if that zero is sharp. The strongest peak of energy loss can lie far higher. Over 8 eV ε₁ often grazes zero, so the plasmon can be many eV wide, and another zero could have counted. Its energy hasn't been tested against measurement."], "structure": {"cell": {"a": 12.804, "b": 3.667, "c": 5.701, "beta": 106.28}, "sites": [["Ni", "4i", 0.0944, 0, 0.4691], ["Ni", "4i", 0.183, 0, 0.9135], ["Ni", "4i", 0.3538, 0, 0.7975], ["Ni", "4i", 0.4573, 0, 0.2848], ["Al", "4i", 0.2778, 0, 0.3462], ["Sn", "2a", 0, 0, 0]], "relaxed_in": "r²SCAN", "starting_structure": "a calculated one from the Alexandria database"}, "values": {"unscreened_plasma_energy_of_free_electrons_eV": 4.08, "least_unscreened_plasma_energy_over_polarisations_eV": 3.86, "polarisation_of_plasmon_and_onset": "in the direction in which the crystal conducts best", "lowest_plasmon_eV": 17.94, "interband_onset_eV": null, "reflectance_percent": {"450 nm": 49, "550 nm": 59, "633 nm": 62, "650 nm": 62}, "permittivity_at_633_nm": {"ε1": -8.0, "ε2": 17}, "interband_ε2": {"0.5 eV": 80, "0.75 eV": 52, "1 eV": 40, "1.25 eV": 32, "1.5 eV": 24, "2 eV": 16, "3 eV": 8.0, "5 eV": 11}, "plasmonic_quality_−ε1/ε2_at_633_nm": 0.48, "colour_CIELAB": {"L*": 81, "a*": -1, "b*": 9, "C*": 9}, "sunlight_absorbed_by_an_opaque_piece_percent": 36, "daylight_through_a_10_nm_film_percent": 30, "width_of_hyperbolic_range_eV": 0.0, "absorption_of_a_small_sphere_in_water_um2_per_um3": {"400 to 700 nm": 23, "700 to 1350 nm": 4.8}, "mean_interband_ε2_from_800_to_2500_nm": 42}, "ground_state": {"method": "r²SCAN", "program": "dft", "energy_above_hull_meV_per_atom": 82, "magnetic_order": "none"}, "notes_on_the_results": {"notes": ["The free electrons' plasma energy is 4.08 eV (4.4 nearly perpendicular to the ab plane, 4.0 at 6° from a and 3.9 along b). The plasmon is given for light polarised in the direction in which the crystal conducts best. That polarisation's ε₁ first rises through zero at 3.58 eV, but with an ε₂ of 7.0 that is too damped to count as a plasmon. The lowest zero that is sharp, or has little loss, is the plasmon at 17.94 eV.", "Up to 8 eV, the mean ε₂ of the transitions between bands has a local peak of 11 at 5.2 eV. For light polarised in the direction in which the crystal conducts best, the ε₂ of the transitions between bands is already over 1 at 0.3 eV, the lowest energy that is looked at, so no onset is given. A clear window, in which it stays under 1 just above the plasmon, is looked for only where the plasmon lies under 5 eV.", "At 633 nm, depending on the polarisation, the reflectance runs from 61 to 63%, a contrast of 3 points by the unrounded values.", "Between 0.5 and 5 eV, a small sphere of it in water absorbs with its most prominent peak at 3.60 eV, where its cross-section for each volume is 42 μm² per μm³ and ε is −0.09 + 7.1i for the polarisation that absorbs most. The sphere's plasmon needs ε₁ near −3.5 and a small ε₂.", "From 3.18 eV to 3.61 eV, ε₁ is negative for one polarisation and positive for another, and that is the widest of several such stretches. But to count as hyperbolic it has to be larger in size than ε₂ in both, and no such range is 0.05 eV wide. Within that stretch it comes nearest at 3.40 eV, where ε is −0.67 + 7.9i at 49° from a and 0.61 + 7.1i along b."]}, "run_times": {"this_property": ["r²SCAN single point with independent-particle optics (11 atoms, 450 k-points, 167 bands, k·p interpolation between the k-points): 47 s on 16 vCPUs (AMD EPYC)."]}}